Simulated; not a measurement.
{"formula": "Ba2Y3Si2O8F5", "space_group": "Pba2", "property": "lattice thermal conductivity", "of": {"temperature_K": 600}, "method": {"name": "the phonons' Boltzmann equation with three-phonon, four-phonon and isotope scattering, and wave-like tunnelling between branches, on forces from r²SCAN", "program": "The DFT code, phono3py 4.13 and FourPhonon 1.3, with our own scripts for the force constants", "known_error": "In our test of r²SCAN near 300 K on 7 crystals with such strongly damped phonons, it was typically a factor of 1.4 from the measured value, and mostly too low."}, "notes": ["The conductivity is a mean over directions, for the perfect lattice as it is at 0 K, whether or not that survives to this temperature.", "The force constants were fitted to the forces in 70 randomly displaced supercells, with Born charges found by perturbation theory with r²SCAN.", "The strongest bonds set the cubic forces' share, which says little of a loosely held atom.", "The carriers' medians are weighted by the heat that each mode carries, and that of the free path needn't be the product of the other two. These medians follow whichever modes still carry the heat, so more scattering can raise them.", "Branches are counted from the lowest at each wavevector.", "The phonons' mesh has 105 wavevectors, and a listed mode's share of the heat is that of all its equivalent wavevectors together. The modes nearest Γ also stand for the longer waves that the mesh misses, so their shares, and those of the lowest frequencies, depend on the mesh. The four-phonon rates are sampled at random, so the lifetime and share of a mode that is scattered mostly that way can be far off.", "Tunnelling between branches is in the conductivity, and is left out of the shares of the heat and of the medians.", "An element's sites are numbered in the order in which the structure lists them.", "Wavevectors q are in the reciprocal axes of the conventional cell.", "The remaining notes are on the crystal's structure and ground state.", "The gap in r²SCAN is typically 20 to 30% too narrow, by our tests."], "caution": "Some of these results are doubtful; see the notes after them.", "structure": {"cell": {"a": 8.874, "b": 12.647, "c": 5.095}, "sites": [["Ba", "4c", 0.1414, 0.2945, 0], ["Y", "2a", 0, 0, 0.0042], ["Y", "4c", 0.1781, 0.5609, 0.444], ["Si", "4c", 0.0766, 0.8429, 0.4386], ["O", "4c", 0.0825, 0.8581, 0.7536], ["O", "4c", 0.0885, 0.1264, 0.3176], ["O", "4c", 0.1222, 0.7259, 0.3339], ["O", "4c", 0.1873, 0.9259, 0.2804], ["F", "2b", 0, 0.5, 0.1551], ["F", "4c", 0.0622, 0.4102, 0.6093], ["F", "4c", 0.2273, 0.0779, 0.8436]], "relaxed_in": "r²SCAN", "starting_structure": "a measured one from the Crystallography Open Database"}, "values": {"conductivity_W_per_m_K": 1.1, "conductivity_by_axis_W_per_m_K": {"a": 1.2, "b": 1.2, "c": 0.93}, "isotopically_pure_conductivity_W_per_m_K": 1.1, "conductivity_in_100_nm_grains_W_per_m_K": 1.1, "conductivity_by_axis_within_one_100_nm_grain_W_per_m_K": {"a": 1.1, "b": 1.1, "c": 0.87}, "frequency_below_which_heat_is_carried_in_100_nm_grains_cm-1": {"50%": 45, "90%": 494}, "percent_of_heat_by_the_lowest_three_branches_in_100_nm_grains": 62, "lattice_thermal_diffusivity_mm2_per_s": 0.42, "isochoric_heat_capacity_MJ_per_m3_K": 2.67, "heat_carriers": {"median_free_path_nm": 10, "median_speed_km_per_s": 2.4, "median_lifetime_ps": 4.2, "percent_of_heat_capacity_that_carries_half_the_heat": 0.34}, "frequency_below_which_heat_is_carried_cm-1": {"50%": 43, "90%": 421}, "percent_of_heat_by_frequency_cm-1": {"0 to 100": 76, "100 to 200": 6, "200 to 300": 5, "300 to 400": 2, "400 to 500": 2, "500 to 600": 3, "over 600": 5}, "percent_of_heat_by_branch": {"1": 25, "2": 26, "3": 16, "4": 2, "5": 1, "6": 1, "7 to 120": 29}, "modes_that_carry_the_most_heat": [{"branch": 3, "at": "q = (1/5, 0, 0)", "equivalent_wavevectors": 2, "frequency_cm-1": 43, "speed_km_per_s": 5.2, "lifetime_ps": 6.2, "percent_of_heat": 7.2}, {"branch": 3, "at": "q = (0, 0, 1/7)", "equivalent_wavevectors": 2, "frequency_cm-1": 45, "speed_km_per_s": 4.4, "lifetime_ps": 5.8, "percent_of_heat": 6.5}, {"branch": 2, "at": "q = (1/5, 0, 0)", "equivalent_wavevectors": 2, "frequency_cm-1": 25, "speed_km_per_s": 3.2, "lifetime_ps": 12, "percent_of_heat": 5.2}, {"branch": 2, "at": "q = (0, 1/3, 0)", "equivalent_wavevectors": 2, "frequency_cm-1": 29, "speed_km_per_s": 3.1, "lifetime_ps": 9.0, "percent_of_heat": 5.0}, {"branch": 1, "at": "q = (1/5, 0, 0)", "equivalent_wavevectors": 2, "frequency_cm-1": 22, "speed_km_per_s": 2.9, "lifetime_ps": 11, "percent_of_heat": 4.0}, {"branch": 2, "at": "q = (1/5, 1/3, 0)", "equivalent_wavevectors": 4, "frequency_cm-1": 37, "speed_km_per_s": 2.9, "lifetime_ps": 5.2, "percent_of_heat": 3.9}, {"branch": 1, "at": "q = (1/5, 1/3, 1/7)", "equivalent_wavevectors": 8, "frequency_cm-1": 39, "speed_km_per_s": 2.2, "lifetime_ps": 4.7, "percent_of_heat": 3.8}, {"branch": 1, "at": "q = (1/5, 0, 1/7)", "equivalent_wavevectors": 4, "frequency_cm-1": 32, "speed_km_per_s": 2.4, "lifetime_ps": 7.2, "percent_of_heat": 3.6}], "heat_capacity_weighted_anharmonic_linewidth_percent_of_frequency": 6.5, "cubic_forces_at_classical_thermal_displacements_percent_of_harmonic": 21, "four_phonon_percent_of_heat_carrying_phonons_scattering": 18, "tunnelling_percent_of_conductivity": 56}, "ground_state": {"method": "r²SCAN", "program": "dft", "energy_above_hull_meV_per_atom": 3, "magnetic_order": "none"}, "notes_on_the_results": {"notes": ["The conductivity would be 11% higher without four-phonon scattering, and unchanged in the relaxation-time approximation.", "Our own correction for the longest sound waves, which phono3py's mesh samples poorly, gives 10% of the conductivity.", "The grains' walls are taken to scatter every phonon. The conductivity in grains includes 0.62 W/(m K) of tunnelling, which was calculated again with the walls' scattering added to the modes' widths. The values by axis within one grain include tunnelling.", "Tunnelling isn't calculated again for the mean values without four-phonon scattering and with one isotope of each element, but is held at 0.62 W/(m K).", "By the fitted force constants, the lowest optical mode at Γ is 61 cm⁻¹, with 87% of its kinetic energy on Ba; and the lowest mode of the waves that double the cell, at q = (0, 1/2, 0), is 38 cm⁻¹, moving the atoms mostly along c, with 45% of its kinetic energy on Ba, 27% on Y (17% on Y2) and 14% on O. Under 40 cm⁻¹ the fit can be off by tens of cm⁻¹, and can hide a weak instability. A mode can be low because its atoms are heavy, so these shares needn't show which atom is held most loosely.", "At 600 K its phonons are strongly damped. Heat then also shifts their frequencies, which is left out, and can change the value by a third or more.", "A separate calculation of its harmonic spectrum, by frozen waves, found no imaginary mode at its own wavevectors."]}, "run_times": {"this_property": ["Drawing of randomly displaced supercells: 5 s on 4 vCPUs (AMD EPYC).", "r²SCAN single point, 74 runs: from 12 s (120 atoms, 2 k-points) to 55 s (200 atoms, 4 k-points) on 16 vCPUs (AMD EPYC), summing to 29 min.", "r²SCAN DFPT permittivity and Born charges with their ground state (40 atoms, 24 k-points, further k-points of its own for the field's response): 52 s on 16 vCPUs (AMD EPYC).", "phono3py and FourPhonon, phonon Boltzmann transport with three-phonon scattering and randomly sampled four-phonon processes, after a fit of force constants to given forces (40 atoms, 105 three-phonon q-points): 15 min on 16 vCPUs (AMD EPYC).", "Together these used 12 vCPU-hours."]}}